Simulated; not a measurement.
{"formula": "La7SiBi2N2", "space_group": "I4/mmm", "property": "optical response and colour of a metal", "method": {"name": "r²SCAN+rVV10", "program": "dft", "known_error": "In our tests on 21 metals, its reflectance near 633 nm missed the measured one by 4 percentage points in the median, but by 19 to 28 in copper, TiN and AuAl₂, and in an earlier test by 38 in VN."}, "notes": ["The spectrum is that of independent particles, without local fields or spin–orbit coupling. The free electrons' damping isn't calculated, but taken as 0.1 eV. The transitions between bands are smeared by 0.1 eV, and their lifetimes, which would smooth peaks and dips, are left out.", "A reflectance is a flat surface's at normal incidence, and the colour is that of its mirror reflection in daylight. They and ε are means over polarisations. The film is free-standing and has that mean ε, and the sunlight is AM1.5G. The sphere is far smaller than the wavelength, and a value for a range is a mean over photon energy. The dip is the lowest clear local minimum from 390 to 750 nm, and its place is only rough.", "r²SCAN+rVV10 misplaces the f levels of La, so the transitions from or to them are unreliable.", "The lowest plasmon is taken as the first energy at which ε₁ rises through zero with an ε₂ under 2, or under 5 if that zero is sharp. The strongest peak of energy loss can lie far higher. Over 8 eV ε₁ often grazes zero, so the plasmon can be many eV wide, and another zero could have counted. Its energy hasn't been tested against measurement."], "structure": {"cell": {"a": 4.989, "c": 26.709}, "sites": [["La", "2a", 0, 0, 0], ["La", "4e", 0, 0, 0.1906], ["La", "8g", 0, 0.5, 0.0863], ["Si", "2b", 0, 0, 0.5], ["Bi", "4e", 0, 0, 0.3188], ["N", "4e", 0, 0, 0.1001]], "relaxed_in": "r²SCAN+rVV10", "starting_structure": "a calculated one from the Alexandria database"}, "values": {"unscreened_plasma_energy_of_free_electrons_eV": 3.18, "least_unscreened_plasma_energy_over_polarisations_eV": 1.53, "polarisation_of_plasmon_and_onset": "across c", "lowest_plasmon_eV": 11.35, "interband_onset_eV": null, "reflectance_percent": {"450 nm": 36, "550 nm": 37, "633 nm": 36, "650 nm": 36}, "permittivity_at_633_nm": {"ε1": 6.1, "ε2": 9.9}, "dip_in_reflectance": {"wavelength_nm": 740, "reflectance_percent": 33}, "interband_ε2": {"0.5 eV": 40, "0.75 eV": 22, "1 eV": 18, "1.25 eV": 11, "1.5 eV": 9.5, "2 eV": 10, "3 eV": 11, "5 eV": 8.7}, "colour_CIELAB": {"L*": 68, "a*": -2, "b*": 0, "C*": 2}, "sunlight_absorbed_by_an_opaque_piece_percent": 55, "daylight_through_a_10_nm_film_percent": 38, "width_of_hyperbolic_range_eV": 0.0, "absorption_of_a_small_sphere_in_water_um2_per_um3": {"400 to 700 nm": 14, "700 to 1350 nm": 11}, "mean_interband_ε2_from_800_to_2500_nm": 18}, "ground_state": {"method": "r²SCAN+rVV10", "program": "dft", "energy_above_hull_meV_per_atom": 30, "magnetic_order": "none"}, "notes_on_the_results": {"notes": ["The free electrons' plasma energy is 3.18 eV (3.7 across c and 1.5 along c). The plasmon is given for light polarised across c, where the crystal conducts best. That polarisation's ε₁ first rises through zero at 1.35 eV, but with an ε₂ of 6.8 that is too damped to count as a plasmon. The lowest zero that is sharp, or has little loss, is the plasmon at 11.35 eV.", "Up to 8 eV, the mean ε₂ of the transitions between bands has a local peak of 12 at 3.2 eV. For light polarised across c, the ε₂ of the transitions between bands is already over 1 at 0.3 eV, the lowest energy that is looked at, so no onset is given. A clear window, in which it stays under 1 just above the plasmon, is looked for only where the plasmon lies under 5 eV.", "Between 0.5 and 5 eV, a small sphere of it in water absorbs with its most prominent peak at 1.28 eV, where its cross-section for each volume is 16 μm² per μm³ and ε is −2.4 + 6.6i for the polarisation that absorbs most. By 5 eV that cross-section has risen further, to 54. The sphere's plasmon needs ε₁ near −3.5 and a small ε₂.", "From 4.18 eV to 5.44 eV, ε₁ is negative for one polarisation and positive for another, and that is the widest of several such stretches. But to count as hyperbolic it has to be larger in size than ε₂ in both, and no such range is 0.05 eV wide. Within that stretch it comes nearest at 4.72 eV, where ε is −1.3 + 8.8i across c and 1.7 + 8.8i along c."]}, "run_times": {"this_property": ["r²SCAN+rVV10 single point with independent-particle optics (12 atoms, 243 k-points, 240 bands, k·p interpolation between the k-points): 3.3 min on 4 vCPUs (AMD EPYC)."]}}